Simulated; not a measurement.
{"formula": "Hf3Pd12Cu", "space_group": "P4/mmm", "property": "electric field gradients and quadrupole couplings", "method": {"name": "r²SCAN", "program": "dft", "known_error": "In our tests on 74 crystals, 83 quadrupole couplings of various elements lay typically 10% from the measured ones, and within 25% four times in five, though small ones can be far off."}, "notes": ["Spin–orbit coupling is left out, which can move the gradients at and beside Hf. In our tests it moved some heavy elements' by next to nothing, and Bi's in Bi₂Se₃ by over half."], "caution": "Some of these results are doubtful; see the notes after them.", "structure": {"cell": {"a": 3.959, "c": 15.749}, "sites": [["Hf", "1a", 0, 0, 0], ["Hf", "2g", 0, 0, 0.2581], ["Pd", "1c", 0.5, 0.5, 0], ["Pd", "1d", 0.5, 0.5, 0.5], ["Pd", "2h", 0.5, 0.5, 0.2517], ["Pd", "4i", 0, 0.5, 0.126], ["Pd", "4i", 0, 0.5, 0.378], ["Cu", "1b", 0, 0, 0.5]], "relaxed_in": "r²SCAN", "starting_structure": "a guess, made by putting other elements into another crystal's structure, and relaxing or resizing it with learned potentials"}, "values": {"sites": null}, "ground_state": {"method": "r²SCAN", "program": "dft", "energy_above_hull_meV_per_atom": 9, "magnetic_order": "none"}, "notes_on_the_results": {"notes": ["The gradients are for atoms at rest. Vzz is the tensor's principal value of largest size, in 10²¹ V/m², and η its asymmetry. C_Q is the size of eQVzz/h, for ⁶³Cu, which has spin 3/2 and Q = −220 mb (Stone, IAEA, INDC(NDS)-0833, 2021). A site's number counts its element's sites in the structure's order. None is given as a value, since a gradient at Cu didn't settle.", "The gradient at Cu didn't settle, since its Vzz of about +0.03 changes by 0.04 on a coarser mesh of k-points.", "Vzz at other sites: Hf1 −1.28, Hf2 −0.65, Pd1 −9.11, Pd2 −1.88, Pd3 −9.96, Pd4 −9.02, Pd5 −5.74.", "At another element's site that isn't called unsure, a coarser mesh of k-points may change the gradient by up to a quarter, or by 0.04 × 10²¹ V/m² where it is small."]}, "run_times": {"this_property": ["r²SCAN single point with electric field gradients (16 atoms, 768 k-points): 23 s on 16 vCPUs (AMD EPYC).", "r²SCAN single point with electric field gradients (16 atoms, 392 k-points): 1.7 min on 4 vCPUs (Intel Xeon).", "Together these used 13 vCPU-minutes."]}}